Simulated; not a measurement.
{"formula": "DyCo4B", "space_group": "P6/mmm", "property": "orbital make-up of the electronic states", "method": {"name": "r²SCAN, with Löwdin's projections of the states", "program": "our DFT code", "known_error": "In our tests on 61 crystals, our DFT code and VASP agreed within 0.05 eV on a centre and 1 point on a share nine times in ten, but another choice of orbitals often changes a share by 10 to 60% of itself, and typically moves a centre by 0.1 eV, or by 0.3 for an early metal's d and 0.7 for a metal's p."}, "notes": ["Our DFT code projects the states on free atoms' orbitals, made orthogonal by Löwdin's method, and our own script averages over energy, so counts and shares are approximate.", "A shell's centre is the mean energy of the middle 80% of its filled states, over all its element's atoms, and its marks are the means around their 10% and 90% points. Its count includes its share of the bonds, so a formally empty shell has one too.", "Energies are from the Fermi level, and states are counted down to −12 eV, or −17 for Dy 5d and B 2p. A shell may have gaps between its marks, so its centre is a mean and needn't be a level. Weight in a distant band can pull a mark far out, and the centre too.", "Densities of states are of both spins, and are converged to about 5%, except beside narrow peaks and in dips. Those at the Fermi level are averaged over about 0.1 eV, so beside a steep edge they take in its tail.", "The rest of the states lies in shells that aren't named, such as most elements' outer s, or in no orbital, as between the atoms. Most metals' empty p shells aren't projected on, so their neighbours' counts and shares take in part of that weight.", "The d shell of Dy is wide enough to take in part of the neighbours' states, so its weight in the filled states and at the Fermi level can be too high.", "The remaining notes are on the crystal's structure and ground state.", "Dy is calculated as trivalent, with its 4f electrons held in the core, so their moment and levels are left out. Its PAW file is pslibrary's, regenerated with an added f projector that was set by agreement with VASP.", "r²SCAN puts the magnetic metals Cr, Fe and Co too low in energy beside many of their compounds, so one that has been made can seem unstable, most of all where that element is among its competing phases.", "r²SCAN can give a metal moments that are too large, or that the real one lacks, and can choose the wrong order."], "caution": "The crystal's structure or ground state is in some doubt; see the notes after the results.", "structure": {"cell": {"a": 5.006, "c": 6.756}, "sites": [["Dy", "1a", 0, 0, 0], ["Dy", "1b", 0, 0, 0.5], ["Co", "2c", "1/3", "2/3", 0], ["Co", "6i", 0.5, 0, 0.2859], ["B", "2d", "1/3", "2/3", 0.5]], "relaxed_in": "r²SCAN", "starting_structure": "a calculated one from the Materials Project"}, "values": {"filled_shells": {"Dy 5d": {"electrons_per_atom": 2.3, "centre_eV": -2.9, "lower_mark_eV": -6.3, "upper_mark_eV": -0.8}, "Co 3d": {"electrons_per_atom": 7.8, "centre_eV": -2.48, "lower_mark_eV": -4.5, "upper_mark_eV": -0.8}, "B 2p": {"electrons_per_atom": 2.7, "centre_eV": -4.22, "lower_mark_eV": -6.5, "upper_mark_eV": -1.5}}, "states_at_the_fermi_level_per_eV_per_atom": 0.56, "mean_states_per_eV_per_atom_in_ranges_from_the_fermi_level": {"−1.5 to 0 eV": 0.98, "−0.3 to 0 eV": 0.63, "0 to 0.3 eV": 0.74, "0 to 1.5 eV": 0.78}, "shares_at_the_fermi_level_percent": {"Co 3d": 73, "Dy 5d": 8, "B 2p": 7, "the rest": 11}, "states_at_the_fermi_level_per_eV_per_atom_of_its_element": {"Dy 5d": 0.28, "Co 3d": 0.62, "B 2p": 0.23}}, "ground_state": {"method": "r²SCAN", "program": "our DFT code", "energy_above_hull_meV_per_atom": 47, "magnetic_order_without_4f_moments": "ferromagnetic", "kind_of_order_is_decided_in_this_method": false}, "notes_on_the_results": {"notes": ["Within 1.5 eV of the Fermi level the density of states, per eV and atom and averaged over about 0.1 eV, is highest (1.66) at the lower end of that range. Within 1.5 eV of the Fermi level it is lowest (0.56) at the Fermi level.", "The remaining notes are on the crystal's structure and ground state.", "The magnetic order is undecided, since no other order was obtained on this structure.", "A distortion to a lower symmetry strains the crystal by up to 1.3% and shifts atoms by up to 0.03 Å, which is averaged out in the structure that is given."]}, "run_times": {"this_property": ["Our DFT code, r²SCAN single point with density of states (12 atoms, 384 k-points, 2,250-point k-mesh for the density of states, spin-polarised): 85 s on 16 vCPUs (AMD EPYC)."]}}